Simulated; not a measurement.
{"property": "formation energy and charge levels of a defect in a 2D semiconductor or insulator", "host": "monolayer GaS (GaSe type)", "formula": "GaS", "defect": "Zn on a site of Ga beside a vacancy on a site of S", "symbol": "Zn_Ga–v_S", "series": ["Atoms on a site of Ga, beside a vacancy on a site of S, in monolayer GaS, with what is put in changing", "Monolayers with Zn on the site of a cation beside a vacancy on the site of an anion, with the host changing"], "method": "Plane-wave PAW DFT in our DFT code, on a free-standing monolayer that repeats only in its plane, with no symmetry and no vibrations. r²SCAN+rVV10 made 61 rough relaxations in a cell of 48 sites at one k-point, from different sites, remade bonds, random moves and net spins, and from the lowest neutral shapes among 120 relaxations in a learned potential. The search had no starts from the learned potential PET-MAD. In 3,051 other cases its starts gave a neutral form over 0.1 eV (4% of a typical gap) below the other first starts' in 1.0%, and such a form of another defect in 2.4%. That test covered only neutral states. r²SCAN+rVV10 relaxed the lowest few at each charge in the main cell of 144 sites at Γ, and HSE06, which has no dispersion here, relaxed the lowest few of those, and each charge's shape at the next. r²SCAN+rVV10 also tried HSE06's lowest. rev-vdW-DF2 relaxed only r²SCAN+rVV10's lowest, or failing that HSE06's. Each of these three functionals has its own lattice, which is held. Forces were brought under 0.025 eV/Å. The charges from −2 to +2 were tried. The screened hybrid is a single point on HSE06's structure. It is r²SCAN with a share of exact exchange that follows the sheet's calculated screening, from 15% at short range to 100% at long range. Spin–orbit coupling is only in the values that name it, which are single points with any moment along the normal. Each listed charge's lowest state in the main cell was tested by our DFT code's search for lower electronic states. A charged cell is corrected to a lone defect by our own form of the dielectric-slab correction (after Komsa and others, Phys. Rev. X 4, 031044), with r²SCAN+rVV10's static polarisabilities and the far atoms' potentials.", "lab_check_and_known_error": "This kind missed its lab check for levels, sites and ionisation energies, and passed it for the type of doping. The levels were measured by tunnelling in Mo and W dichalcogenides on substrates, while these sheets are free, and are themselves uncertain by 0.1 to 0.35 eV. With spin–orbit shifts added, HSE06's one-electron levels missed 21 measured depths by 0.30 eV on average (14% of the gap, against a mark of 10%), mostly by being shallower, and ordered 87% of clearly different pairs rightly. Its charge transition levels missed 12 by 0.29 eV (15%), the screened hybrid's by 0.27 (14%), and both ordered only 55% rightly. HSE06 had the measured type of doping in 24 of 26 cases, and the site, shape or spin in 10 of 14, some of them measured on thicker crystals, and two hosts' ionisation energies missed by 3% on average. Before doubtful measurements were set aside those were 25 of 29, 10 of 15 and, for three hosts, 6%. No formation energy was checked against a measurement. In r²SCAN+rVV10, and mostly in Mo and W dichalcogenides, a cell about twice as large moved formation energies and levels by 0.02 eV on average (under 1% of the mean energy or gap), though a shallow carrier's can move by 0.2. In that functional VASP repeated 49 formation energies to 0.02 eV on average (0.7% of their mean size), and 99 levels to under 0.01 eV (0.3% of the gap). In 59 cases from across this kind, a search with three times the starts found an HSE06 state that was over 0.1 eV lower (4% of a typical gap) at 10 of 195 charges, by up to 0.85 eV, though at none in a Mo or W dichalcogenide.", "definitions": "A defect counts as named while its guests stay near their sites and no other atom leaves its own by most of a bond. Other defects of the same atoms, such as swaps, weren't searched in full. Charge transition levels are thermodynamic, between the lowest shapes and spins found at each charge, and include the weakly screened energy of charging a sheet in vacuum. Of the band gaps, only the screened hybrid's and G₀W₀'s have that energy too, so a level just beyond another method's edge (a negative depth) can be inside a free sheet's gap. The screened hybrid's depths can be a few tenths of an eV too large, as its gap is mostly wider than G₀W₀'s and lacks spin–orbit coupling. A substrate or a dielectric would narrow the gap, and make donors and acceptors shallower. A carrier spreads over the cell if its mean weight on the outer half of the atoms is over 60% of that on all. A charge that is only such a carrier isn't counted, and a method that doesn't hold a charge has no value for its levels. A defect that is positive at mid-gap acts as a donor, and one that is negative as an acceptor, while a neutral one may still be a deep trap. There two charges are given where a level lies within 0.1 eV, and a neutral defect's spread carrier counts as given up. The screening length is 2π times the in-plane polarisability. One-electron levels are Kohn–Sham eigenvalues above that method's valence band, aligned by the far atoms with no charge correction. They're among the ten bands on either side of the last filled one, less those that spread over the cell. Without spin or spin–orbit coupling each holds two electrons. HSE06's solid reservoirs have r²SCAN+rVV10's cells, which are scaled to its own minimum unless they hold layers, chains or molecules. In a limit that is rich in one of the host's elements, the monolayer sets the other's, and no further compound is considered. A method in which the monolayer is unstable against its elements has no such limits. Heights count from the bent sheet, and nearest atoms are in Å from the defect's middle, with z along the normal. Moments are Hirshfeld's. A small v is a vacancy.", "notes": ["At the charge +2, r²SCAN+rVV10 didn't hold a further hole at the defect."], "host_values": {"lattice_constants_Å": {"HSE06": [3.598], "r²SCAN+rVV10": [3.577], "rev-vdW-DF2": [3.61]}, "bonds_in_HSE06_Å": {"Ga–S": [2.33], "Ga–Ga": [2.46]}, "band_gap_eV": {"HSE06": 3.24, "screened hybrid": 4.29, "r²SCAN+rVV10": 2.81, "rev-vdW-DF2": 2.43, "r²SCAN+rVV10 with spin–orbit coupling": 2.8, "G₀W₀ from r²SCAN, on HSE06's structure": 4.25}, "valence_band_from_the_vacuum_eV": {"HSE06": -6.78, "screened hybrid": -7.34, "r²SCAN+rVV10": -6.49, "rev-vdW-DF2": -6.45, "r²SCAN+rVV10 with spin–orbit coupling": -6.49}, "static_screening_length_in_r²SCAN+rVV10_Å": 32.8, "carriers_trapped_by_the_perfect_sheet": {"about": "In the same cells and methods, the sheet with no defect was searched for a pair of holes or of electrons that traps itself, from joined atoms and broken bonds, and in HSE06 for a single carrier, from a few distortions. A positive depth means that they are lower trapped than in the band, and a negative one that the state is metastable. No barrier to trapping was calculated, and none of this was checked against a measurement.", "states": [{"carriers": "two electrons", "structure_in_HSE06": "Of the host's atoms, these have drawn together: Ga–Ga from 4.36 to 2.71 Å. Of the host's atoms, these have drawn apart: Ga–S from 2.33 to 3.26 Å and Ga–S from 2.33 to 3.27 Å.", "transition": "(0/-2)", "below_the_conduction_band_eV": {"HSE06": -0.64, "screened hybrid": -0.13, "r²SCAN+rVV10": -0.77}}, {"carriers": "a hole", "structure_in_HSE06": "No bond is made or broken. The largest moment is 0.12 μB, on Ga.", "transition": "(+1/0)", "above_the_valence_band_eV": {"HSE06": -0.27, "screened hybrid": 0.25}}, {"carriers": "two holes", "structure_in_HSE06": "Of the host's atoms, these have drawn apart: Ga–Ga from 2.46 to 4.32 Å.", "transition": "(+2/0)", "above_the_valence_band_eV": {"HSE06": -0.43, "screened hybrid": 0.01, "r²SCAN+rVV10": -0.83}}]}, "formation_energy_eV_per_formula_unit": {"HSE06": -1.55, "r²SCAN+rVV10": -1.46, "rev-vdW-DF2": -1.28}}, "formation_energy_when_neutral_eV": {"from hcp Zn, solid Ga (Cmce) and α-S": {"HSE06": 3.45, "r²SCAN+rVV10": 3.53, "rev-vdW-DF2": 3.08}, "on the two limits": "They are lower bounds, since a guest's own compounds with the host's elements may form first, which can raise them by several eV.", "Ga-rich, with Zn from hcp Zn": {"HSE06": 1.9, "r²SCAN+rVV10": 2.06, "rev-vdW-DF2": 1.8}, "S-rich, with Zn from hcp Zn": {"HSE06": 1.9, "r²SCAN+rVV10": 2.06, "rev-vdW-DF2": 1.8}}, "energy_to_part_it_into_its_two_neutral_defects_eV": {"HSE06": 0.6, "r²SCAN+rVV10": 0.51, "rev-vdW-DF2": 0.48}, "charge_with_the_Fermi_level_at_mid_gap": {"HSE06": "-1", "screened hybrid": "-1", "r²SCAN+rVV10": "-1", "rev-vdW-DF2": "-1"}, "charges_stable_within_the_gap": {"HSE06": [1, 0, -1], "screened hybrid": [1, 0, -1]}, "charge_transition_levels": [{"transition": "(+1/0)", "from_the_vacuum_eV": {"HSE06": -5.77, "screened hybrid": -5.87, "r²SCAN+rVV10": -5.94, "rev-vdW-DF2": -5.98, "r²SCAN+rVV10 with spin–orbit coupling": -5.94}, "above_the_valence_band_eV": {"HSE06": 1.01, "screened hybrid": 1.47, "r²SCAN+rVV10": 0.55, "rev-vdW-DF2": 0.46, "r²SCAN+rVV10 with spin–orbit coupling": 0.55}, "below_the_conduction_band_eV": {"HSE06": 2.23, "screened hybrid": 2.83, "r²SCAN+rVV10": 2.25, "rev-vdW-DF2": 1.97, "r²SCAN+rVV10 with spin–orbit coupling": 2.25}}, {"transition": "(0/-1)", "from_the_vacuum_eV": {"HSE06": -5.29, "screened hybrid": -5.31, "r²SCAN+rVV10": -5.33, "rev-vdW-DF2": -5.42, "r²SCAN+rVV10 with spin–orbit coupling": -5.33}, "above_the_valence_band_eV": {"HSE06": 1.49, "screened hybrid": 2.02, "r²SCAN+rVV10": 1.17, "rev-vdW-DF2": 1.03, "r²SCAN+rVV10 with spin–orbit coupling": 1.16}, "below_the_conduction_band_eV": {"HSE06": 1.75, "screened hybrid": 2.27, "r²SCAN+rVV10": 1.64, "rev-vdW-DF2": 1.4, "r²SCAN+rVV10 with spin–orbit coupling": 1.64}}, {"transition": "(-1/-2)", "from_the_vacuum_eV": {"HSE06": -2.8, "screened hybrid": -2.86, "r²SCAN+rVV10": -2.87, "rev-vdW-DF2": -3.1, "r²SCAN+rVV10 with spin–orbit coupling": -2.87}, "above_the_valence_band_eV": {"HSE06": 3.97, "screened hybrid": 4.47, "r²SCAN+rVV10": 3.62, "rev-vdW-DF2": 3.34, "r²SCAN+rVV10 with spin–orbit coupling": 3.62}, "below_the_conduction_band_eV": {"HSE06": -0.74, "screened hybrid": -0.18, "r²SCAN+rVV10": -0.81, "rev-vdW-DF2": -0.91, "r²SCAN+rVV10 with spin–orbit coupling": -0.81}, "notes_on_the_results": {"caution": ["In HSE06 and the screened hybrid the perfect sheet's own level for trapped electrons is deeper than this one or within 0.2 eV of it, so in this step the defect holds them little better, if at all."]}}], "agreement_of_the_methods": "HSE06, r²SCAN+rVV10 and rev-vdW-DF2 agree on the sign of the formation energy from the elements, and span 0.45 eV, or 13% of the largest. HSE06, screened hybrid, r²SCAN+rVV10 and rev-vdW-DF2 agree on its charge at mid-gap. From the vacuum, the 4 functionals' (+1/0) levels span 0.21 eV, or 6% of HSE06's gap. From the vacuum, the 4 functionals' (0/-1) levels span 0.13 eV, or 4% of HSE06's gap. From the vacuum, the 4 functionals' (-1/-2) levels span 0.30 eV, or 9% of HSE06's gap.", "states": [{"charge": 1, "method": "HSE06", "net_spin_μB": 0, "structure": "One Zn lies 0.34 Å sideways from a site of Ga, with 2 S at 2.31 Å and 1 Ga at 2.42 Å. A site of S is empty, and around it Ga–Ga is 4.31 Å, against 3.60 Å in the perfect sheet. The two sites are 2.34 Å apart.", "Bader_charges_e": ["Zn +0.58"], "one_electron_levels_in_the_gap_eV": {"HSE06": ["1.91: empty, 68% on Ga, 26% on S, 7% on Zn", "2.75: empty, 71% on Ga, 28% on S"], "r²SCAN+rVV10 with spin–orbit coupling": ["1.36 (×2): empty", "2.27 (×2): empty"]}, "charge_correction_eV": 0.77, "nearest_atoms": ["Zn 0.00 -1.21 1.19", "S -1.85 -1.91 2.38", "S 1.85 -1.91 2.38", "Ga 0.00 -0.86 -1.20", "Ga -2.15 2.43 0.99", "Ga 2.16 2.43 0.99", "Ga -1.82 -3.98 1.28", "Ga 1.82 -3.98 1.28", "S -1.79 4.29 2.26", "S 1.79 4.29 2.25", "Ga 3.57 -0.92 1.22", "Ga -3.57 -0.92 1.22", "S 3.58 1.22 2.27", "S -3.58 1.22 2.27"]}, {"charge": 0, "method": "HSE06", "net_spin_μB": 1, "structure": "One Zn lies 0.05 Å inwards and 0.22 Å sideways from a site of Ga, with 2 S at 2.32 Å and 1 Ga at 2.42 Å. A site of S is empty, and around it Ga–Ga is 3.31 Å, against 3.60 Å in the perfect sheet. The two sites are 2.34 Å apart.", "largest_moments_μB": ["Ga 0.24", "Ga 0.24", "Ga 0.06", "Ga 0.06"], "Bader_charges_e": ["Zn +0.57"], "one_electron_levels_in_the_gap_eV": {"HSE06": ["0.05: up, filled, 64% on S, 33% on Ga", "0.72: up, filled, 61% on Ga, 34% on S, 5% on Zn", "2.89: up, empty, 67% on Ga, 31% on S", "0.04: down, filled, 65% on S, 35% on Ga", "0.08: down, filled, 62% on S, 31% on Ga, 6% on Zn", "1.69: down, empty, 66% on Ga, 28% on S, 6% on Zn"], "r²SCAN+rVV10 with spin–orbit coupling": ["0.04 (×2): filled", "0.08: filled", "0.51: filled", "1.13: empty", "2.46: empty", "2.72: empty"]}, "nearest_atoms": ["Zn 0.00 -1.15 1.14", "Ga -1.66 2.20 1.07", "Ga 1.66 2.20 1.07", "S 1.81 -1.97 2.34", "S -1.81 -1.97 2.34", "Ga 0.00 -0.89 -1.26", "Ga -1.80 -4.02 1.25", "Ga 1.80 -4.02 1.25", "S 3.44 1.17 2.20", "S -3.44 1.17 2.20", "Ga 3.54 -0.96 1.21", "Ga -3.54 -0.96 1.21", "S -1.76 4.23 2.23", "S 1.76 4.23 2.23"]}, {"charge": -1, "method": "HSE06", "net_spin_μB": 0, "structure": "One Zn lies 0.06 Å inwards and 0.12 Å sideways from a site of Ga, with 2 S at 2.34 Å and 1 Ga at 2.43 Å. A site of S is empty, and around it Ga–Ga is 2.71 Å, against 3.60 Å in the perfect sheet. The two sites are 2.34 Å apart. Of the host's atoms, these have drawn together: Ga–Ga from 3.60 to 2.71 Å.", "Bader_charges_e": ["Zn +0.57"], "one_electron_levels_in_the_gap_eV": {"HSE06": ["0.15 (×2): filled, 62% on S, 34% on Ga", "0.75: filled, 58% on Ga, 38% on S"], "r²SCAN+rVV10 with spin–orbit coupling": ["0.14 (×2): filled", "0.17 (×2): filled", "0.65 (×2): filled", "2.77 (×2): empty"]}, "charge_correction_eV": 0.77, "nearest_atoms": ["Zn 0.00 -1.10 1.14", "Ga 1.36 2.05 1.17", "Ga -1.36 2.05 1.17", "S -1.79 -2.02 2.33", "S 1.79 -2.02 2.33", "Ga 0.00 -0.88 -1.28", "S 3.37 1.11 2.20", "S -3.36 1.11 2.20", "Ga -1.79 -4.06 1.24", "Ga 1.79 -4.06 1.24", "Ga 3.52 -0.98 1.21", "Ga -3.52 -0.98 1.21", "S -1.74 4.17 2.22", "S 1.74 4.17 2.22"]}, {"charge": -2, "method": "HSE06", "net_spin_μB": 1, "structure": "One Zn lies 0.21 Å sideways from a site of Ga, with 2 S at 2.38 and 2.43 Å and 2 Ga at 2.46 and 2.74 Å. A site of S is empty, and around it Ga–Ga is 2.69 Å, against 3.60 Å in the perfect sheet. The two sites are 2.34 Å apart. Of the host's atoms, these have drawn together: Ga–Ga from 3.60 to 2.69 Å.", "largest_moments_μB": ["Ga 0.20", "Ga 0.16", "Zn 0.10", "S 0.08", "Ga 0.08"], "Bader_charges_e": ["Zn +0.53"], "one_electron_levels_in_the_gap_eV": {"HSE06": ["0.08: up, filled, 63% on S, 37% on Ga", "0.21: up, filled, 64% on S, 36% on Ga", "0.40: up, filled, 58% on S, 34% on Ga, 8% on Zn", "0.80: up, filled, 53% on Ga, 40% on S, 6% on Zn", "2.32: up, filled, 58% on Ga, 32% on S, 10% on Zn", "0.08 (×2): down, filled, 62% on S, 37% on Ga", "0.25: down, filled, 63% on S, 36% on Ga", "0.44: down, filled, 57% on S, 35% on Ga, 9% on Zn", "0.97: down, filled, 56% on Ga, 37% on S, 7% on Zn", "3.11: down, empty, 59% on Ga, 33% on S, 8% on Zn"], "r²SCAN+rVV10 with spin–orbit coupling": ["0.07 (×4): filled", "0.23 (×2): filled", "0.41: filled", "0.45: filled", "0.74: filled", "0.85: filled", "2.15: filled", "2.68: empty"]}, "charge_correction_eV": 3.11, "nearest_atoms": ["Zn 0.07 -0.96 1.24", "Ga 1.09 1.59 1.23", "Ga -1.57 2.01 1.13", "S -1.82 -2.07 2.29", "S 1.77 -2.17 2.38", "Ga -0.08 -1.02 -1.22", "S 1.61 3.91 2.24", "Ga 3.50 -1.10 1.29", "S -3.50 1.01 2.20", "Ga -1.84 -4.12 1.25", "Ga -3.57 -1.08 1.18", "S 3.45 0.95 2.31", "Ga 1.74 -4.16 1.25"]}], "run_times": ["r²SCAN+rVV10 single point in our DFT code (48 atoms): 14 s on 4 vCPUs (AMD EPYC).", "r²SCAN+rVV10 rough relaxations of the search, up to eight in turn, in our DFT code, 15 runs (47 atoms): 29 to 1,230 s each on 4 vCPUs (AMD EPYC 9755).", "relaxations with a learned potential, and not DFT (47 atoms): 2 s on one shared H100.", "r²SCAN+rVV10 single point in our DFT code, 6 runs (143 to 144 atoms): 38 to 249 s each on 16 vCPUs (AMD EPYC, AMD EPYC 9755).", "r²SCAN+rVV10 relaxation in our DFT code, 7 runs (143 atoms): 132 to 352 s each on 16 vCPUs (AMD EPYC 9755).", "HSE06 single point in our DFT code (144 atoms): 14 s on one H200.", "HSE06 relaxation in our DFT code, 10 runs (143 atoms): 12 to 29 s each on one H100.", "HSE06 search for a lower electronic state in our DFT code, 4 runs (143 atoms): 30 to 37 s each on one H100.", "r²SCAN+rVV10 search for a lower electronic state in our DFT code, 4 runs (143 atoms): 333 to 500 s each on 16 vCPUs (AMD EPYC 9755).", "screened hybrid single point in our DFT code (144 atoms): 35 s on one H200.", "screened hybrid single point with a search for a lower electronic state in our DFT code, 4 runs (143 atoms): 44 to 108 s each on one H100.", "rev-vdW-DF2 single point in our DFT code (144 atoms): 43 s on 16 vCPUs (AMD EPYC).", "rev-vdW-DF2 relaxation with a search for a lower electronic state in our DFT code, 4 runs (143 atoms): 140 to 384 s each on 16 vCPUs (AMD EPYC 9755).", "r²SCAN+rVV10 spin–orbit single point in our DFT code (144 atoms): 12 s on one H200.", "r²SCAN+rVV10 spin–orbit single point with a search for a lower electronic state in our DFT code, 4 runs (143 atoms): 14 to 33 s each on one H100."]}